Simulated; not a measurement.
{"formula": "Ag2Al2Te3Se", "space_group": "C2", "property": "surface energy and band edges", "of": {"face": "(1 1 0)", "terminations": ["Ag, with Te at 0.57 Å beneath it as cut", "Te, with Al at 0.62 Å, Te at 1.25 Å and Al at 1.96 Å beneath it as cut"]}, "method": {"name": "r²SCAN+rVV10 on a slab, with HSE06 for the band edges that are marked so", "program": "dft", "known_error": "In our tests on ten faces, ionisation energies were on average 0.4 eV off in HSE06 and 0.8 in r²SCAN, and up to 1.1 and 1.7 too low (MgO), and seven faces' affinities 0.3 and 0.4 eV off on average, and up to 0.9 and 1.2; the surface energy is untested."}, "notes": ["The cut breaks 7.3 Ag–Te (2.77 to 2.79 Å) and 2.4 Al–Te (2.62 Å) bonds per nm², for the two new faces together.", "The slab's two sides differ, so its energy and stress are their means, and any pair of numbers is in the order of the terminations.", "The slab is bare and stoichiometric. A learned potential (PET-OMat) chose its cut and starting positions, from which r²SCAN+rVV10 relaxed it, with its middle held. A reconstruction may have been missed.", "The remaining notes are on the crystal's structure and ground state.", "r²SCAN+rVV10 puts Cu's and Ag's filled d levels too high, so such a compound's gap is typically 0.6 to 1.1 eV too narrow, and can close.", "With spin–orbit coupling a gap in r²SCAN+rVV10 is usually too narrow, so it needn't be nearer the real one than the gap without."], "caution": "Some of these results are doubtful; see the notes after them.", "values": {"mean_surface_energy_J_per_m2": 0.44, "ionisation_energy_eV": [5.38, 5.59], "electron_affinity_eV": [3.76, 3.97], "ionisation_energy_hse06_eV": [5.66, 5.89], "electron_affinity_hse06_eV": [3.59, 3.82], "mean_tensile_surface_stress_averaged_over_directions_N_per_m": 0.3, "outer_atoms_move_out_from_slab_middle_A": [{"Ag": -1.06}, {"Te": -0.08}]}, "structure": {"cell": {"a": 13.175, "b": 6.289, "c": 6.218, "beta": 117.11}, "sites": [["Ag", "4c", 0.1188, 0, 0.8582], ["Al", "4c", 0.1205, 0.4774, 0.3822], ["Te", "2a", 0, 0.7102, 0], ["Te", "4c", 0.25, 0.7346, 0.7307], ["Se", "2b", 0, 0.27, 0.5]], "relaxed_in": "r²SCAN+rVV10", "starting_structure": "a calculated one from the Open Quantum Materials Database", "slab": {"atoms": 32, "thickness_A": 22.2, "surface_cell": {"a": 6.22, "b": 7.3, "gamma": 114.3}}}, "ground_state": {"method": "r²SCAN+rVV10", "program": "dft", "energy_above_hull_meV_per_atom": 15, "magnetic_order": "none"}, "notes_on_the_results": {"notes": ["Relaxing forms new Ag–Ag bonds of 2.96 Å.", "It moves Ag atoms by up to 1.3 Å, so the values are of a face that has rearranged, and may no longer end as it was cut.", "The values leave out spin–orbit coupling, which takes the crystal's gap from 1.63 to 1.50 eV, and can move both band edges.", "Another cut of this face gives 0.45 J/m², as the mean of its two sides."]}, "run_times": {"this_property": ["The learned potential PET-OMat, first guess at the structure, which DFT may not use (8 atoms): 11 s on 4 vCPUs (AMD EPYC).", "The learned potential PET-OMat, screening and relaxations of candidate slabs, 3 runs (at most 128 atoms): from 49 s (1 face) to 4.9 min (15 faces) on 16 vCPUs, summing to 6.7 min.", "r²SCAN+rVV10 single point, 10 runs: from 15 s (8 atoms, 60 k-points) to 59 s (32 atoms, 12 k-points, cell with vacuum) on 4 vCPUs, summing to 5.4 min.", "r²SCAN+rVV10 single point, 9 runs (12 k-points, cell with vacuum): from 19 s to 29 s (both of those: 32 atoms) on 16 vCPUs (AMD EPYC), summing to 3.6 min.", "r²SCAN+rVV10 relaxation in a fixed cell, 6 runs (9 k-points, cell with vacuum): from 28 s (24 atoms, 6 steps) to 49 s (32 atoms, 5 steps) on 16 vCPUs (AMD EPYC), summing to 3.8 min.", "r²SCAN+rVV10 relaxation in a fixed cell, 2 runs (9 k-points, cell with vacuum): 5 s (24 atoms, 6 steps) and 5 s (32 atoms, 5 steps) on one H100 GPU.", "r²SCAN+rVV10 single point with band energies, 4 runs (32 atoms, 12 k-points, bands at 20 k-points, cell with vacuum): 51 to 56 s each on 16 vCPUs (AMD EPYC), summing to 3.5 min.", "r²SCAN+rVV10 single point with band energies, 2 runs (8 atoms, bands at 1 k-point): 8 s (32 k-points) and 15 s (50 k-points) on 4 vCPUs.", "HSE06 single point with band energies (8 atoms, 50 k-points, bands at 3 k-points): 30 s on 16 vCPUs (AMD EPYC).", "HSE06 single point, 4 runs (24 atoms, 4 k-points, cell with vacuum): 5.5 to 6.2 min each on 16 vCPUs (AMD EPYC), summing to 23 min.", "Together these used 11 vCPU-hours and 10 s of an H100.", "These runs were for 4 cuts of its faces together."]}}